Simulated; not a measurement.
{"formula": "Ba2BiScS5", "space_group": "Cmc2_1", "property": "Bader charges", "method": {"name": "r²SCAN+rVV10, with Bader's analysis of the density", "program": "our DFT code", "known_error": "In our tests on over 100 crystals, our DFT code's and VASP's mean charges of an element differed by 0.01 e in the median, and by about 0.3 e at most, in perchlorates, where our DFT code's match a calculation with all the electrons."}, "notes": ["Sites are numbered by element in the order of the structure's list, and are given only where an element's atoms differ by 0.05 e or more.", "A Bader charge is not an oxidation state: in a salt it's usually smaller, and in an alloy it also counts how the atoms share the space.", "Our own script averages the atoms' charges, and gives any maximum of the density on a bond between two like atoms of a non-metal or metalloid to those atoms.", "The values leave out spin–orbit coupling.", "The remaining notes are on the crystal's structure and ground state.", "Without spin–orbit coupling, the gap in r²SCAN+rVV10 of a compound of Pb, Bi or Po can be far wider than the real one, as it is in PbTe and Bi₂Te₃.", "With spin–orbit coupling a gap in r²SCAN+rVV10 is usually too narrow, so it needn't be nearer the real one than the gap without."], "structure": {"cell": {"a": 4.137, "b": 17.359, "c": 13.303}, "sites": [["Ba", "4a", 0, 0.1065, 0], ["Ba", "4a", 0, 0.1449, 0.3774], ["Bi", "4a", 0, 0.4658, 0.2258], ["Sc", "4a", 0, 0.2154, 0.6571], ["S", "4a", 0, 0.07, 0.6078], ["S", "4a", 0, 0.2786, 0.0336], ["S", "4a", 0, 0.318, 0.2901], ["S", "4a", 0, 0.36, 0.6848], ["S", "4a", 0, 0.4893, 0.9167]], "relaxed_in": "r²SCAN+rVV10", "starting_structure": "a calculated one from the Alexandria database"}, "values": {"mean_charges_e": {"Ba": 1.48, "Bi": 1.27, "Sc": 1.88, "S": -1.22}, "charges_of_unlike_sites_e": {"S1": -1.02, "S2": -1.33, "S3": -1.24, "S4": -1.33, "S5": -1.19}, "mean_basin_volumes_Å3": {"Ba": 26.4, "Bi": 24.2, "Sc": 10.9, "S": 30.2}}, "ground_state": {"method": "r²SCAN+rVV10", "program": "our DFT code", "energy_above_hull_meV_per_atom": 98, "magnetic_order": "none"}, "run_times": {"this_property": ["Our DFT code, r²SCAN+rVV10 single point with Bader charges (18 atoms, 96 k-points): 22 s on 16 vCPUs (AMD EPYC)."]}}